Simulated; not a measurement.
{"formula": "NbV2Ru3", "space_group": "Pmma", "property": "Mössbauer parameters", "of": {"nucleus": "99Ru"}, "method": {"name": "r²SCAN", "program": "dft", "known_error": "In our tests its isomer shifts missed 11 measured ones by 0.06 mm/s on average, of a range of 1.9."}, "notes": ["The parameters are for atoms at rest. Velocities are for the γ ray of 89.4 keV. The coupling is eQVzz, for the excited level's tabulated quadrupole moment Q of +231 mb (Stone, IAEA, INDC(NDS)-0833, 2021). A site's number counts its element's sites in the structure's order.", "The hyperfine field rests on the calculated magnetic order, leaves out its orbital and dipolar parts, which can be as large, and isn't given as a value. In our tests on two oxides, with parallel spins, it was 0.9 and 2.9 times the measured one.", "The isomer shift is against Ru metal, from the density at the nucleus by a straight line that is fitted to the measured shifts of 11 sites. Four of those are complex ions, which we calculated in salts of our own choice. We haven't compared this nucleus's calculated couplings with measured ones.", "The gradients are those of the magnetic state, whose order, uneven filling of the orbitals or slight distortion can give a site a gradient or an asymmetry that the structure's symmetry forbids.", "The remaining notes are on the crystal's structure and ground state.", "r²SCAN can give a metal moments that are too large, or that the real one lacks, and can choose the wrong order."], "structure": {"cell": {"a": 13.067, "b": 2.993, "c": 4.396}, "sites": [["Nb", "2e", 0.25, 0, 0.1785], ["V", "4i", 0.0733, 0, 0.6839], ["Ru", "2f", 0.25, 0.5, 0.6801], ["Ru", "4j", 0.0872, 0.5, 0.1883]], "relaxed_in": "r²SCAN", "starting_structure": "a calculated one from the Open Quantum Materials Database"}, "values": {"sites": {"Ru1": {"isomer_shift_mm_per_s": 0.01, "quadrupole_coupling_mm_per_s": 0.37, "Vzz_1e21_V_per_m2": 4.79, "asymmetry": 0.12, "Vzz_axis": "along c", "contact_hyperfine_field_T": null}, "Ru2": {"isomer_shift_mm_per_s": 0.07, "quadrupole_coupling_mm_per_s": -0.26, "Vzz_1e21_V_per_m2": -3.41, "asymmetry": 0.45, "Vzz_axis": "at 80° to its shortest bond (to Nb)", "contact_hyperfine_field_T": null}}, "mean_isomer_shift_mm_per_s": 0.05}, "ground_state": {"method": "r²SCAN", "program": "dft", "energy_above_hull_meV_per_atom": 66, "magnetic_order": "antiferromagnetic"}, "notes_on_the_results": {"notes": ["At Ru1 the calculation gives a contact hyperfine field of zero.", "At Ru2 the calculation gives a contact hyperfine field of size 3.7 T.", "By Löwdin's projections, Ru1's d orbitals hold 7.34 electrons, and dxy + dx²−y² − (dxz + dyz)/2 − dz² is +0.05, with z along the axis of Vzz; Ru2's d orbitals hold 7.35 electrons, and dxy + dx²−y² − (dxz + dyz)/2 − dz² is −0.05, with z along the axis of Vzz. These counts move charge from anions to cations, so they compare only between sites with like neighbours, and to about 0.03 electron. A positive imbalance makes Vzz more positive, but uneven p orbitals, which aren't counted, often outweigh it.", "The remaining notes are on the crystal's structure and ground state.", "Another structure of this formula, one from OQMD in space group P4/mmm, lies 54 meV per atom below the crystal."]}, "run_times": {"this_property": ["r²SCAN single point with electric field gradients, 2 runs (24 atoms, spin-polarised): 72 s (528 k-points) and 86 s (264 k-points) on 16 vCPUs.", "r²SCAN single point (24 atoms, 264 k-points, spin-polarised): 1.7 min on 16 vCPUs (Intel Xeon).", "Together these used 70 vCPU-minutes."]}}